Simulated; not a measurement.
{"subject": "Diffusion of one Ta adatom on Hf(0001)", "series": ["Adatoms on Hf(0001), in which the adatom changes", "Ta adatoms on metals' close-packed faces, in which the substrate's metal changes"], "substrate": "The cell has Hf₆₄ and one adatom, in 12.64 × 12.64 Å at 60°, and is 22.8 Å high. It was cut from the hcp crystal (a = 3.160 Å in PBEsol, and r²SCAN+rVV10's c/a of 1.577), with close-packed rows along x, and its lowest 32 atoms are held. The clean slab was relaxed in each semilocal method, also from one random shake, which found nothing lower by over 0.02 eV. No other reconstruction was tried, whatever the real face does.", "method": {"PBEsol": "Plane-wave PAW in the DFT code, with a cutoff of 420 eV (the middle of a smooth one), 3 × 3 k-points centred on Γ, Gaussian smearing of 0.15 eV extrapolated to zero, and a dipole correction. Spin is collinear, with a free moment. Each site and saddle is converged to 0.03 eV/Å on DFT's own forces, and each saddle's DFT curvature along its path is negative or nearly zero, unless a doubt says otherwise. Forces had an SCF tolerance of 1e-6 eV an atom, which is looser than the default. Each energy had the default, and the program's search for lower electronic states. In a magnetic slab that search keeps the order of the slab's moments.", "r²SCAN+rVV10": "Converged in the same way at its own lattice constant (+0.8%), with a cutoff of 450 eV. PBEsol's points didn't give its barriers, so it had a search of its own, from those paths.", "RPBE": "Converged in the same way at its own lattice constant (+2.3%), with a cutoff of 420 eV. Its points began at PBEsol's, and it had no search of its own for other sites or paths.", "search": "The learned potential PET-MAD-S v1.6.0, corrected to this case's 16 PBEsol points, proposed the structures. From 6 unlike places it found 2 sites and traced 2 paths between sites, and 2 exchanges with one surface atom, of which DFT followed the lowest if it came within about 0.6 eV of the hops. Every energy here is DFT's, but which sites a saddle joins, and the stability of each point in other directions, rest on that corrected potential. An exchange that DFT didn't follow can still end far below the adatom's lowest site.", "left_out": "The energies have no zero-point or thermal part, and no spin–orbit coupling. The cell is neutral, and the surface has no defects but those named."}, "known_errors": ["Against 87 measured barriers on flat faces, mostly of metals, r²SCAN+rVV10's median error is 26% (0.08 eV), more often too high than too low, which misses our mark of 20%. Between cases that share an adatom or a substrate and differ by over 0.1 eV, it has the right order in 169 of 186 pairs, with a mean error of 47% of the mean difference. The measurements have errors too, and those of different laboratories sometimes differ severalfold. On the 67 that all three have, the median errors are 25% in r²SCAN+rVV10, 26% in PBEsol and 19% in RPBE.", "Against 26 measured adsorption energies of metal atoms, nearly all on metals, r²SCAN+rVV10's median error is 26% (0.53 eV; always guessing the measured median gives 15%), and it binds too strongly in 21. That misses our mark of 10%.", "A harder search from other starts, begun on another potential, was made for 24 random cases of this sort. It changed none of 31 barriers by over 0.03 eV, and 2 more had a value in only one of the searches. Rearranged structures are only met by chance, and it met one over 0.1 eV below the usual search's lowest in 1 of those cases. In one its lowest site was 1.6 eV (20%) higher.", "In 15 random cases on flat metals, two more layers with a finer k-mesh and more vacuum changed barriers by a mean of 0.01 eV (2% of their mean size) and at most 0.03 eV, and adsorption energies by a mean of 0.04 eV (1% or less of their mean size) and at most 0.14 eV. In 1 case the larger cell gave no barrier. In one more the two cells' lowest sites were unlike structures, 2.8 eV apart.", "In 11 random cases on flat metals, a wider cell changed barriers by a mean of 0.01 eV (3% of their mean size) and at most 0.07 eV, and adsorption energies by a mean of 0.04 eV (1% of their mean size) and at most 0.11 eV. In one more the two cells' lowest sites were unlike structures, 1.1 eV apart."], "meanings": "An adsorption energy is from the clean slab and the free atom, and is negative where the atom binds. A barrier for hopping is the highest saddle on the lowest route that was found from the adatom's lowest site to a copy of it, less that site's energy. A structure counts as rearranged, and not as a site, if an atom of the slab has left its place, or if the adatom lies over 2 Å below where it would touch the slab from above (by covalent radii).", "doubts": ["Some of these results are doubtful; see the notes after them."], "energies_eV": {"barrier for hopping, in the easiest direction": {"PBEsol": 0.095, "r²SCAN+rVV10": 0.078, "RPBE": 0.033}, "adsorption energy": {"PBEsol": -6.33, "r²SCAN+rVV10": -5.869, "RPBE": -5.135}}, "agreement_between_methods": ["The barrier for hopping spans 0.062 eV among these 3 methods, or 90% of their mean size.", "The adsorption energy spans 1.195 eV among these 3 methods, or 21% of their mean size.", "They agree on the sign of each energy that more than one of them gives."], "rates_per_second": {"about": "At 25, 100, 250 and 400 °C, for crossing one copy of that saddle from the site that its barrier counts from, by transition-state theory with no tunnelling or recrossing. Every method takes PBEsol's prefactors, which treat the adatom alone, on a held slab, as a quantum harmonic oscillator. The prefactors haven't been checked against measurements, and an error of 0.1 eV in a barrier changes a rate 49-fold at 25 °C and 5.6-fold at 400 °C.", "hopping, in the easiest direction": {"prefactor": "1.3e12, 1.3e12, 1.3e12, 1.3e12 (from vibrations of 1.1, 2.2 and 3.9 THz at the site, and 1.8 and 3.9 THz across the saddle)", "note": "The barrier is under 3 kT from 25 °C in RPBE, and from 100 °C in PBEsol and r²SCAN+rVV10. The motion is then no longer by separate hops, and the rate is only a scale.", "PBEsol": "3.3e10, 7.0e10, 1.6e11, 2.6e11", "r²SCAN+rVV10": "6.4e10, 1.2e11, 2.4e11, 3.5e11", "RPBE": "3.7e11, 4.8e11, 6.4e11, 7.6e11", "fastest_over_slowest": "11, 6.9, 4, 2.9"}}, "routes_in_PBEsol": {"barrier for hopping, in the easiest direction": "Routes of this height span the whole plane. On the corrected potential one of them has 3 moves, of 2.1, 0.7 and 0.5 Å, and advances by (1.6, -2.7) Å."}, "sites_and_saddles_in_PBEsol": {"lowest site": {"place": "0.2 Å from a bridge", "nearest_neighbours_A": "2 Hf at 2.63, 1 Hf at 2.98", "height_over_the_clean_slab's_outermost_atom_A": 1.9, "most_displaced_atom_of_the_slab": "Hf, by 0.25 Å", "adatom's_Hirshfeld_moment_muB": 1.17, "cell's_moment_muB": 1.77, "change_in_the_work_function_eV": -0.24, "atoms_around_the_adatom_A": "Ta 0.00 0.00 0.00; Hf -1.00 1.31 -2.04; Hf 0.64 -1.53 -2.04; Hf 2.06 1.19 -1.79; Hf -2.38 -1.38 -1.75; Hf 0.63 3.98 -1.84; Hf 3.76 -1.45 -1.84"}, "saddle of the hop": {"energy_over_the_lowest_site_eV": 0.095, "place": "0.2 Å from an hcp hollow (above an atom of the second layer)", "nearest_neighbours_A": "1 Hf at 2.66, 2 Hf at 2.76", "height_over_the_clean_slab's_outermost_atom_A": 1.95, "most_displaced_atom_of_the_slab": "Hf, by 0.15 Å", "adatom's_Hirshfeld_moment_muB": 1.45, "cell's_moment_muB": 2.22, "change_in_the_work_function_eV": -0.24, "adatom's_rough_share_of_the_motion_along_the_path": 0.71, "atoms_around_the_adatom_A": "Ta 0.00 0.00 0.00; Hf 0.00 1.63 -2.09; Hf 1.56 -1.15 -1.97; Hf -1.56 -1.15 -1.97; Hf 3.12 1.58 -1.85; Hf -3.12 1.58 -1.85"}, "other site 1": {"energy_over_the_lowest_site_eV": 0.012, "place": "an fcc hollow (above no atom of the second layer)", "nearest_neighbours_A": "1 Hf at 2.68, 2 Hf at 2.71", "height_over_the_clean_slab's_outermost_atom_A": 1.93, "most_displaced_atom_of_the_slab": "Hf, by 0.16 Å", "adatom's_Hirshfeld_moment_muB": 1.27, "cell's_moment_muB": 1.63, "change_in_the_work_function_eV": -0.23, "atoms_around_the_adatom_A": "Ta 0.00 0.00 0.00; Hf 1.52 0.89 -2.02; Hf -0.07 -1.84 -1.98; Hf -1.64 0.88 -1.98; Hf 3.00 -1.79 -1.82; Hf -0.07 3.52 -1.82; Hf -3.16 -1.81 -1.84"}}, "in_the_other_searches": {"r²SCAN+rVV10": {"lowest site": {"place": "0.2 Å from a bridge", "nearest_neighbours_A": "1 Hf at 2.66, 1 Hf at 2.67, 1 Hf at 3.06", "size_of_the_adatom's_moment_muB": 1.73}, "saddle of the easiest hop": {"place": "an fcc hollow (above no atom of the second layer)", "nearest_neighbours_A": "1 Hf at 2.73, 1 Hf at 2.74, 1 Hf at 2.75", "size_of_the_adatom's_moment_muB": 1.63}}}, "clean_surface": {"work_function_eV": {"PBEsol": 4.44, "r²SCAN+rVV10": 4.34, "RPBE": 4.19}, "top_layer's_d_band_centre_from_the_Fermi_level_eV": {"PBEsol": {"Hf": 1.63}}, "largest_Hirshfeld_moment_of_an_atom_muB": {"PBEsol": 0.0, "r²SCAN+rVV10": 0.88, "RPBE": 0.59}}, "free_atom": {"moment_muB": {"PBEsol": 3.0, "r²SCAN+rVV10": 3.0, "RPBE": 3.0}}, "notes_on_the_results": {"doubts": ["The clean slab is magnetic in r²SCAN+rVV10 (up to 0.88 μB on an atom) and RPBE (up to 0.59 μB on an atom), but not in PBEsol. That magnetism may be an error of the functional, which its values then carry."]}, "run_times": ["r²SCAN+rVV10 relaxation of a bulk metal in the DFT code (2 atoms): 16 s on 8 vCPUs (AMD EPYC).", "r²SCAN+rVV10 relaxation of a clean slab (64 atoms): 4,021 s on 16 vCPUs (AMD EPYC).", "PBEsol relaxation of a bulk metal in the DFT code (2 atoms): 10 s on 8 vCPUs (AMD EPYC).", "PBEsol relaxation of a clean slab, 2 runs (64 atoms): 178 to 655 s each on 16 vCPUs (AMD EPYC).", "search for sites and paths on the learned potential PET-MAD-S v1.6.0 (65 atoms): 182 s on 8 vCPUs (AMD EPYC).", "PBEsol single points that steer the search in the DFT code, 2 runs (65 atoms): 21 to 23 s each on one H100.", "search for sites and paths on the learned potential PET-MAD-S v1.6.0, corrected to the DFT points so far, 5 runs (65 atoms): 91 to 345 s each on 8 vCPUs (AMD EPYC).", "PBEsol points that settle a minimum, and its search for lower states, in the DFT code, 3 runs (65 atoms): 45 to 67 s each on one H100.", "PBEsol points that settle a saddle, and its search for lower states, in the DFT code, 2 runs (65 atoms): 60 to 72 s each on one H100.", "PBEsol single point of a clean slab, with the search for lower states, in the DFT code (64 atoms): 679 s on 16 vCPUs (AMD EPYC).", "PBEsol states of a free atom in the DFT code (1 atoms): 16 s on 8 vCPUs (AMD EPYC).", "PBEsol single points for the adatom's vibrations in the DFT code, 2 runs (65 atoms): 43 to 45 s each on one H100.", "r²SCAN+rVV10 single point of a clean slab, with the search for lower states, in the DFT code (64 atoms): 1,339 s on 16 vCPUs (AMD EPYC).", "r²SCAN+rVV10 states of a free atom in the DFT code (1 atoms): 49 s on 8 vCPUs (AMD EPYC).", "r²SCAN+rVV10 points that settle a minimum, and its search for lower states, in the DFT code, 3 runs (65 atoms): 79 to 147 s each on one H100.", "r²SCAN+rVV10 points that settle a saddle, and its search for lower states, in the DFT code, 2 runs (65 atoms): 116 to 145 s each on one H100.", "r²SCAN+rVV10 single points that steer the search in the DFT code (65 atoms): 33 s on one H100.", "RPBE relaxation of a bulk metal in the DFT code (2 atoms): 22 s on 8 vCPUs (AMD EPYC).", "RPBE relaxation of a clean slab, 2 runs (64 atoms): 407 to 859 s each on 16 vCPUs (AMD EPYC).", "RPBE single point of a clean slab, with the search for lower states, in the DFT code (64 atoms): 857 s on 16 vCPUs (AMD EPYC).", "RPBE states of a free atom in the DFT code (1 atoms): 17 s on 8 vCPUs (AMD EPYC).", "RPBE points that settle a minimum, and its search for lower states, in the DFT code, 2 runs (65 atoms): 92 to 100 s each on one H100.", "RPBE points that settle a saddle, and its search for lower states, in the DFT code, 2 runs (65 atoms): 98 to 108 s each on one H100."]}